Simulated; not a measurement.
{"property": "adsorption energy", "adsorbate": "TiCl4", "adsorbate_name": "titanium tetrachloride", "adsorbate_formula": "Cl4Ti", "surface": "bare NiO(100)", "series": ["Adsorption of the compounds MCl4 on bare NiO(100), changing the central atom M", "Adsorption of TiCl4 on bare oxides, changing the oxide"], "definition": "The energy of the slab with one adsorbate, less those of the relaxed clean slab and the free adsorbate, so that a negative one means binding. It has no zero-point, thermal or spin–orbit term.", "method": "Plane-wave PAW DFT, with a dipole correction and Gaussian smearing of 0.01 eV, extrapolated to none. r²SCAN+rVV10 relaxed the slabs at a cutoff of 570 eV with the Γ point. rev-vdW-DF2, RPBE-D3 and HSE06-D3 are self-consistent single points on those structures, at 510 eV. D3 is the dftd3 library's, with zero damping for RPBE and Becke–Johnson damping for HSE06. The free adsorbate is in a box, at Γ. The DFT code's cutoffs are the middle of a smooth edge, and its single points have its search for lower electronic states. Its runs with the adsorbate are spin-polarised, with a free moment.", "slab": "The slab was cut from the bulk crystal, with 3 planes, of which the lowest is held. Its (111) planes of Ni have opposed moments, and the lattice is cubic, at that state's relaxed volume. Its back is bare and relaxed. Its cell has 48 Ni and 48 O, and one adsorbate on one side, which is 0.73 per nm².", "search": "The learned potential PET-MAD with D3, the learned potential PET-OMat with D3 and another learned potential proposed poses from 288 starts and 96 further moves. DFT took a few steps in 10 trials, and went on to relax 2. The search was for the whole molecule, and didn't look for its reactions, whose products may lie much lower. Starts were put in contact, so a barrier may lie between the gas and a structure here.", "known_errors": "Against 25 measured energies of small molecules on bare MgO, TiO₂ and ZnO, r²SCAN+rVV10 passed our check. It missed them by 0.12 eV on average (20% of their mean), always binding too strongly, and changes between like cases by 0.08 eV (23%). The other methods' errors in the energies were 9% in rev-vdW-DF2, 17% in RPBE-D3, 24% in HSE06-D3 and 19% in ωB97M-V. None of those adsorbates had Cl or Ti, so this case counts as unchecked. In 76 adsorptions of molecules on silicon and, less often, its oxide and nitride, mostly weak ones, the mean differences from our values corrected to CCSD(T) were 8% (0.05 eV) for r²SCAN+rVV10, 10% for rev-vdW-DF2, 12% for ωB97M-V, 15% for RPBE-D3 and 17% for HSE06-D3. In 70 random cases, two searches that were at least as thorough as this one differed by over 0.05 eV in five (by up to 1.2 eV, or about 50%), and in a sixth only one of them found a minimum with the molecule whole. So a lower structure is missed in a few per cent or more. In 25 cases, 1.3 to 2 times the area moved the energy by 0.02 eV on average (1%), and 0.19 at most. In 27 cases on nine crystalline faces, a slab half as thick again moved it by 0.01 eV on average (1%) and 0.08 at most, but on rutile TiO₂(110) the thickness moved it by up to 0.3 eV (12%).", "notes": ["No Hubbard U is applied to Ni."], "adsorption_energy_eV": {"r²SCAN+rVV10": -2.83, "rev-vdW-DF2": -2.61, "RPBE-D3": -2.31, "HSE06-D3": -2.81}, "agreement": "The 4 functionals agree on the sign. They span 0.52 eV, or 18% of r²SCAN+rVV10's value.", "log10_of_the_desorption_rate_per_s": {"about": "Only an estimate, which takes the binding energy for the barrier. Its prefactor of 1e16 per second is assumed, and could be off by two or three powers of ten. Each 0.1 eV of error in the energy is about another, and r²SCAN+rVV10 mostly binds too strongly, so the true rate is probably higher, and may lie outside the range. A reaction may come first.", "150 °C": {"r²SCAN+rVV10": -18, "range_over_the_functionals": [-18, -12]}, "300 °C": {"r²SCAN+rVV10": -9, "range_over_the_functionals": [-9, -4]}}, "in_r²SCAN+rVV10": {"geometry": {"about": "A bond here is a distance within 0.4 Å of the sum of two covalent radii, or 0.3 Å with H.", "binding": "Its Ti is bonded to 1 O of the surface; 4 of its Cl are each bonded to 1 Ni of the surface.", "bonds_to_the_surface": {"adsorbate Ti (which had bonds to 4 Cl) to surface O (which had bonds to 5 Ni)": {"ang": [1.79], "bond_index_ICOBI": [1.15]}, "adsorbate Cl (which had bonds to 1 Ti) to surface Ni (which had bonds to 5 O)": {"ang": [2.42, 2.42, 2.42, 2.43], "bond_index_ICOBI": [0.22, 0.21, 0.21, 0.21]}}, "height_of_its_lowest_Ti_over_the_outermost_Ni_and_O_ang": 2.05, "its_most_changed_bonds_free_and_adsorbed_ang": {"Ti–Cl": [[2.172, 2.33], [2.172, 2.329], [2.172, 2.327], [2.172, 2.326]]}, "largest_move_in_the_slab_but_for_H_ang": {"O": 0.26}, "shortest_distance_to_its_periodic_images_ang": 8.51}, "parts_of_the_energy_eV": {"straining_the_slab": 0.82, "straining_the_adsorbate": 2.78, "joining_the_two_in_those_shapes": -6.43}, "rVV10's_term_within_the_whole_eV": -0.65, "bader_charges_e": {"net_on_the_adsorbate's_atoms": -0.26, "at_its_closest_bonds_before_and_after": {"adsorbate Ti (which had bonds to 4 Cl)": [2.03, 2.08], "surface O (which had bonds to 5 Ni)": [-1.25, -1.17], "adsorbate Cl (which had bonds to 1 Ti)": [-0.51, -0.58], "surface Ni (which had bonds to 5 O)": [1.25, 1.24]}}, "dipole_of_the_free_adsorbate_debye": 0.0, "shift_of_the_vacuum_level_on_adsorption_eV": 0.59, "moments_muB": {"free_adsorbate": 0.0, "clean_slab": 0.0, "slab_with_the_adsorbate": 0.0, "of_which_on_the_adsorbate_by_hirshfeld": 0.0, "sum_of_the_slab's_atoms'_sizes_clean_and_covered": [77.9, 77.9]}, "vibrations": {"about": "Harmonic and unscaled. The slab is fixed but for atoms bonded to the adsorbate (unless 6.5 or more times as heavy as their partner), so some modes are partly the slab's. The zero-point change is with all of it fixed. The adsorbed list has only modes with over 12% of their kinetic energy on the adsorbate, so it may lack the Ti–O stretching against the surface, in which mostly the slab's lighter atom moves. Modes against the surface are rough, and those under 100 cm⁻¹ aren't listed.", "free_per_cm": [505, 502, 502, 384, 133, 133, 133, 113, 113], "adsorbed_per_cm": [693, 384, 381, 339, 319, 318, 269, 215, 200, 199, 197, 190, 184, 161, 160, 136, 136, 134, 115], "change_of_zero_point_energy_on_adsorption_eV": 0.04}, "structure": {"about": "In Å, from the slab's nearest atom, with z along the outward normal.", "cell_ang": [[11.737, 0.0, 0.0], [0.0, 11.737, 0.0], [0.0, 0.0, 25.0]], "adsorbate": ["Ti 0.00 0.00 1.79", "Cl 1.61 -1.61 2.25", "Cl -1.62 -1.61 2.25", "Cl -1.62 1.62 2.25", "Cl 1.61 1.61 2.25"], "nearest_atoms_of_the_slab": ["O 0.00 0.00 0.00", "Ni 1.56 -1.55 -0.17", "Ni 1.56 1.56 -0.17", "Ni -1.56 1.56 -0.17", "Ni -1.56 -1.55 -0.18", "O 2.97 -2.97 -0.31", "O -2.98 2.98 -0.31", "O 2.97 2.98 -0.31", "O -2.98 -2.97 -0.31", "O 0.00 2.95 -0.29", "O 0.00 -2.95 -0.29", "O 2.95 0.00 -0.29", "O -2.96 0.00 -0.30", "Ni 4.41 -1.47 -0.28", "Ni -1.48 4.42 -0.28", "Ni 4.41 1.47 -0.28", "Ni -4.42 1.47 -0.28", "Ni 1.46 -4.41 -0.28", "Ni -1.48 -4.41 -0.28", "Ni 1.46 4.42 -0.28", "Ni -4.42 -1.47 -0.28"]}}, "orbital_levels_from_the_vacuum_eV": {"about": "A thin slab's edges differ from a thick crystal's, and may be those of either face. An empty level within 1.2 eV of the vacuum is left out.", "r²SCAN+rVV10": {"clean_slab_over_the_whole_zone": {"highest_filled": -4.78, "lowest_empty": -2.9}, "free_adsorbate": {"highest_filled": -8.6, "lowest_empty": -4.53}, "with_the_adsorbate_on_the_mesh": {"highest_filled": -5.32, "lowest_empty": -4.64, "shares_of_those_on_the_adsorbate": [0.0, 0.97]}}, "HSE06": {"clean_slab_over_the_whole_zone": {"highest_filled": -5.59, "lowest_empty": -2.0}, "free_adsorbate": {"highest_filled": -9.23, "lowest_empty": -4.11}, "with_the_adsorbate_on_the_mesh": {"highest_filled": -6.19, "lowest_empty": -4.22, "shares_of_those_on_the_adsorbate": [0.0, 0.97]}}}, "runs_below": "They are those on the slab with its adsorbate, and any that ran out of memory. The references' had like inputs, and are left out with their warnings. The first steps were stopped after six on purpose, which the DFT code can call a failure.", "run_times": ["relaxations with a learned potential, and not DFT (101 atoms): 26 s on one shared H100.", "search for poses with the learned potential PET-MAD-S 1.6.0 and D3 (101 atoms): 804 s on 16 vCPUs (Intel Xeon).", "search for poses with the learned potential PET-OMat-S 1.0.0 and D3 (101 atoms): 834 s on 16 vCPUs (AMD EPYC).", "r²SCAN+rVV10 first steps from several poses in the DFT code, 3 runs (101 atoms): 582 to 842 s each on 8 vCPUs (AMD EPYC).", "r²SCAN+rVV10 relaxation (101 atoms): 273 s on 8 vCPUs (AMD EPYC).", "r²SCAN+rVV10 forces at displaced structures, for vibrations, in the DFT code (101 atoms): 5,355 s on 8 vCPUs (AMD EPYC).", "r²SCAN+rVV10 single point (101 atoms): 711 s on 8 vCPUs (AMD EPYC).", "rev-vdW-DF2 and RPBE single points (101 atoms): 342 s on 8 vCPUs (AMD EPYC).", "HSE06 single point (101 atoms): 32 s on one H200."]}